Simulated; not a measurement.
{"material": "amorphous SiO₂/largely crystalline HfO₂ with an oxide layer of 75% Tc and 25% Te", "family": "dipole layers between amorphous silica and largely crystalline hafnia", "design": {"dopant": "Te", "codopant": "Tc", "share": 75}, "added_cations_1e14_per_cm2": {"Tc": 5.44, "Te": 1.81}, "method": "Learned potentials made this structure. NEP89 quenched the two films, and PET-MAD relaxed them, and then, with every mass set to 25 u, melted the middle of the stack at 5000 K, held it at 3200 K for 4.5 ps, cooled it to 1400 K in 9 ps and then to 100 K, and relaxed it. r²SCAN at 500 eV (PAW, Γ point, dipole correction) then relaxed it for up to 12 steps, towards 0.12 eV/Å. Atoms tagged 0 stayed where the potentials put them, and those tagged 2 moved as one body. The undoped stacks' and crystalline oxides' values were calculated beforehand in the DFT code, with the same PAW files. A threshold shift is the vacuum step of a blank, which is the same stack with a layer of HfO₂, less this stack's. In trials with Tc alone, no chain of bonds joined the silica to the hafnia in 8 of 11 cells. The shift of such a cell is that of two separate faces with the oxide between them, and not of a bonded gate stack.", "check_against_measurements": "This method missed its check: for six elements, differences between mean shifts were 0.32 V off, where 0.25 was allowed and predicting no change gives 0.44. That supports a large change's direction, and not its size. The other quantities are unchecked. No measured shift was compared for Tc. No measured shift was compared for Te.", "limits": "There is no silicon channel, gate metal or fixed charge, and the layer was put at the interface by hand. The potentials have no explicit long-range electrostatics. PET-MAD's energies favour large dipoles more than r²SCAN's do, so it probably exaggerates differences between layers. The slab's free faces can set its gap. The melt's height is fixed by an assumed volume for each oxide, which the added thickness mostly repeats.", "note": "This is one small glass. Its step scatters from glass to glass by 0.6 to 1.2 V, depending on the layer, so only the mean of many is a prediction. A state's shares are as the DFT code divides it among the atoms, and another division would give other shares.", "zero_of_the_shifts": "The blank only adds HfO₂ to HfO₂, which should shift nothing, yet its vacuum step lies 0.26 ± 0.05 V from that of the stack with no layer, for an unknown cause. So the zero of these shifts is unsure by about that much, and those from the blank were mostly more negative than the measured ones.", "r2SCAN": {"vacuum_step_hafnia_less_silica_eV": -0.748, "slab_gap_eV": 0.398, "highest_filled_state_shares": {"Si": 0.0, "O": 0.31, "Hf": 0.04, "Tc": 0.65, "Te": 0.0}, "lowest_empty_state_shares": {"Si": 0.0, "O": 0.48, "Hf": 0.01, "Tc": 0.49, "Te": 0.02}, "threshold_shift_V": -0.878, "largest_force_left_eV_per_angstrom": 0.515, "dopants": {"Tc": {"effective_coordination_number": 3.94, "oxygen_bond_angstrom": 1.742, "share_of_its_oxygens_on_Si": 0.0, "share_of_its_oxygens_on_Hf": 0.52}, "Te": {"effective_coordination_number": 3.48, "oxygen_bond_angstrom": 1.967, "share_of_its_oxygens_on_Si": 0.4, "share_of_its_oxygens_on_Hf": 0.0}}, "Si_O_Si_bridges": 46, "oxygens_on_one_Si": 4, "O_O_bonds": 1}, "structure_from_the_learned_potentials": {"cell_angstrom": [10.5, 10.5, 32.0], "elements": "Si Si O O Si O O Si O Si Si Si O O O O Si Si O O O O Si O O O O O Si O Si O O O O O Si O Si O Si O O O O O O O O O Si O Si Si Si Si O Si O O O O O Si Si O O O O O O Si O O O O O O Hf O O O O O Hf O O Hf O Hf O O Hf O O O Hf Hf O Hf Hf O O Hf O O O O Hf Hf O Hf Hf Hf O O O O Hf O O O O O O O Hf O Hf Hf O O Hf O O O O Hf Hf Hf O Hf O O Tc O O O O Te Tc Tc O O Tc O O O O O O O Tc Te O O O Tc O O O O O O O O O", "tags": "100111101110010111010010101001011010100111000111111010001110000100111010112212212112222221111121121222211212222121211112221111112122212121211122111111111111111111111111111111111", "positions_angstrom": [[7.091, 3.935, 12.251], [10.06, 7.42, 6.404], [2.42, 7.739, 7.543], [3.665, 8.197, 9.918], [10.414, 0.595, 13.999], [0.65, 3.464, 9.563], [6.146, 5.762, 10.046], [6.4, 3.985, 6.951], [5.383, 10.452, 10.609], [2.267, 1.552, 12.016], [7.626, 1.086, 12.585], [7.18, 6.887, 6.098], [9.618, 8.591, 7.456], [2.06, 3.154, 11.805], [2.889, 2.609, 8.467], [0.489, 9.382, 9.916], [1.037, 4.122, 10.985], [7.447, 4.85, 9.644], [6.654, 5.325, 6.008], [0.758, 7.964, 9.655], [2.307, 5.9, 5.747], [6.117, 7.909, 5.368], [4.969, 5.243, 11.062], [0.992, 3.598, 6.941], [4.077, 4.271, 10.126], [8.722, 7.001, 5.539], [10.04, 6.97, 11.922], [6.251, 1.048, 8.515], [8.091, 9.01, 7.821], [5.532, 4.355, 12.309], [3.432, 8.661, 8.393], [1.999, 0.796, 10.632], [1.159, 1.045, 13.097], [0.709, 1.144, 8.388], [7.396, 3.594, 10.68], [4.889, 4.062, 7.52], [9.226, 5.591, 11.652], [2.571, 5.163, 8.222], [4.986, 8.916, 5.993], [2.038, 7.944, 11.993], [1.508, 0.059, 9.295], [0.204, 9.567, 14.586], [0.806, 8.001, 5.5], [0.138, 6.085, 7.165], [6.625, 2.439, 6.37], [0.177, 6.093, 14.649], [7.723, 0.951, 10.966], [7.962, 5.28, 12.618], [10.185, 4.289, 11.865], [8.769, 5.686, 10.076], [3.596, 7.935, 11.516], [2.778, 10.134, 8.386], [0.937, 7.162, 11.11], [1.266, 2.675, 8.276], [3.678, 4.028, 8.587], [6.469, 0.862, 6.89], [4.225, 6.478, 11.753], [4.923, 0.013, 12.167], [10.291, 1.635, 15.28], [7.447, 4.266, 8.15], [7.717, 10.283, 6.834], [4.834, 8.659, 7.599], [3.55, 8.438, 5.306], [6.779, 0.248, 9.835], [1.484, 5.181, 6.996], [7.299, 7.582, 7.584], [1.517, 5.674, 10.767], [7.677, 9.49, 9.314], [8.999, 0.523, 13.246], [5.354, 0.035, 5.965], [4.323, 9.036, 12.445], [2.321, 7.546, 5.928], [4.306, 0.887, 17.985], [7.503, 6.206, 18.156], [3.598, 4.347, 26.643], [6.043, 7.842, 26.691], [7.756, 0.893, 23.042], [6.363, 6.09, 24.879], [7.48, 0.842, 25.158], [6.876, 2.369, 16.791], [3.642, 6.086, 24.682], [0.044, 9.634, 21.157], [2.511, 7.914, 23.014], [8.897, 9.589, 24.682], [7.48, 4.341, 25.165], [8.851, 7.842, 26.639], [3.597, 0.842, 26.634], [2.231, 7.839, 25.16], [6.038, 0.837, 26.683], [1.159, 0.92, 21.401], [5.016, 0.818, 22.833], [5.144, 6.983, 16.757], [8.977, 9.593, 22.527], [7.759, 2.593, 21.145], [8.844, 0.844, 26.635], [7.828, 5.877, 20.907], [9.14, 5.932, 22.561], [10.145, 6.089, 26.268], [2.453, 9.402, 21.043], [2.232, 4.341, 25.165], [4.896, 9.587, 26.262], [6.362, 2.592, 24.876], [1.117, 9.59, 24.88], [9.158, 2.576, 22.591], [10.208, 0.826, 22.844], [6.042, 4.337, 26.694], [2.503, 2.605, 21.152], [8.89, 2.595, 24.682], [4.894, 6.088, 26.27], [2.228, 0.842, 25.163], [3.641, 2.598, 24.684], [6.404, 4.304, 21.333], [7.483, 7.839, 25.164], [3.889, 2.644, 22.587], [1.112, 6.089, 24.873], [10.382, 7.696, 22.579], [5.007, 4.389, 22.839], [7.847, 7.704, 22.928], [1.263, 4.283, 21.362], [8.849, 4.347, 26.64], [3.644, 9.587, 24.678], [1.111, 2.59, 24.873], [2.45, 0.798, 22.994], [5.056, 8.037, 22.41], [4.574, 10.417, 20.508], [2.217, 5.819, 16.846], [9.276, 6.563, 19.302], [6.743, 0.983, 19.205], [10.144, 9.589, 26.269], [3.886, 6.169, 22.507], [0.793, 7.837, 26.69], [0.787, 0.842, 26.692], [4.893, 2.59, 26.269], [5.314, 6.028, 20.979], [0.792, 4.338, 26.69], [7.731, 4.376, 23.002], [3.6, 7.84, 26.633], [3.843, 9.622, 22.591], [10.142, 2.59, 26.267], [6.688, 7.665, 21.104], [10.249, 5.614, 20.779], [6.444, 1.011, 21.367], [6.367, 9.588, 24.871], [8.89, 6.092, 24.682], [7.349, 2.414, 18.397], [5.786, 8.199, 19.209], [3.165, 8.967, 18.326], [9.064, 2.362, 18.414], [2.314, 6.188, 21.226], [0.992, 9.148, 16.271], [2.547, 4.422, 17.734], [3.466, 10.451, 19.082], [0.026, 2.566, 21.023], [4.134, 4.468, 18.262], [9.758, 5.623, 15.981], [8.504, 8.101, 19.984], [1.998, 0.314, 16.308], [1.895, 0.768, 19.269], [1.491, 4.34, 19.116], [10.282, 10.137, 17.333], [2.522, 4.358, 23.015], [6.738, 3.88, 19.109], [6.413, 7.524, 17.707], [0.604, 1.575, 17.021], [10.337, 4.301, 22.897], [5.216, 2.66, 21.028], [3.78, 1.146, 12.465], [1.196, 7.989, 21.266], [7.475, 2.625, 13.089], [9.958, 6.846, 17.299], [7.262, 8.693, 16.853], [7.246, 9.658, 21.383], [0.809, 7.638, 19.627], [10.247, 4.097, 16.591], [8.146, 5.533, 15.525], [2.288, 2.946, 16.755], [6.268, 0.299, 13.044]]}, "structure_after_r2SCAN": {"cell_angstrom": [10.5, 10.5, 32.0], "elements": "Si Si O O Si O O Si O Si Si Si O O O O Si Si O O O O Si O O O O O Si O Si O O O O O Si O Si O Si O O O O O O O O O Si O Si Si Si Si O Si O O O O O Si Si O O O O O O Si O O O O O O Hf O O O O O Hf O O Hf O Hf O O Hf O O O Hf Hf O Hf Hf O O Hf O O O O Hf Hf O Hf Hf Hf O O O O Hf O O O O O O O Hf O Hf Hf O O Hf O O O O Hf Hf Hf O Hf O O Tc O O O O Te Tc Tc O O Tc O O O O O O O Tc Te O O O Tc O O O O O O O O O", "tags": "100111101110010111010010101001011010100111000111111010001110000100111010112212212112222221111121121222211212222121211112221111112122212121211122111111111111111111111111111111111", "positions_angstrom": [[7.08, 3.895, 12.244], [10.06, 7.42, 6.404], [2.42, 7.739, 7.543], [3.678, 8.18, 9.908], [10.403, 0.609, 14.048], [0.653, 3.456, 9.566], [6.149, 5.741, 10.056], [6.4, 3.985, 6.951], [5.374, 10.467, 10.608], [2.25, 1.529, 12.035], [7.629, 1.048, 12.598], [7.18, 6.887, 6.098], [9.618, 8.591, 7.456], [2.068, 3.133, 11.803], [2.889, 2.609, 8.467], [0.49, 9.362, 9.9], [1.044, 4.103, 10.994], [7.441, 4.825, 9.65], [6.654, 5.325, 6.008], [0.761, 7.949, 9.649], [2.307, 5.9, 5.747], [6.117, 7.909, 5.368], [4.966, 5.225, 11.066], [0.992, 3.598, 6.941], [4.075, 4.261, 10.123], [8.722, 7.001, 5.539], [10.031, 6.94, 11.911], [6.251, 1.048, 8.515], [8.091, 9.01, 7.821], [5.525, 4.324, 12.302], [3.432, 8.661, 8.393], [1.982, 0.778, 10.643], [1.139, 1.04, 13.11], [0.709, 1.144, 8.388], [7.375, 3.556, 10.667], [4.889, 4.062, 7.52], [9.224, 5.558, 11.643], [2.571, 5.163, 8.222], [4.986, 8.916, 5.993], [2.038, 7.936, 11.97], [1.504, 0.056, 9.296], [0.212, 9.611, 14.676], [0.806, 8.001, 5.5], [0.138, 6.085, 7.165], [6.625, 2.439, 6.37], [0.67, 6.762, 14.537], [7.726, 0.927, 10.974], [7.958, 5.231, 12.594], [10.193, 4.267, 11.872], [8.774, 5.644, 10.067], [3.595, 7.919, 11.506], [2.778, 10.134, 8.386], [0.932, 7.142, 11.113], [1.266, 2.675, 8.276], [3.678, 4.028, 8.587], [6.469, 0.862, 6.89], [4.22, 6.46, 11.751], [4.918, -0.0, 12.169], [10.261, 1.68, 15.287], [7.447, 4.266, 8.15], [7.717, 10.283, 6.834], [4.834, 8.659, 7.599], [3.55, 8.438, 5.306], [6.774, 0.244, 9.84], [1.484, 5.181, 6.996], [7.299, 7.582, 7.584], [1.516, 5.657, 10.764], [7.665, 9.484, 9.309], [8.996, 0.499, 13.265], [5.354, 0.035, 5.965], [4.331, 9.016, 12.428], [2.321, 7.546, 5.928], [4.353, 1.185, 17.768], [7.827, 6.496, 17.814], [3.619, 4.739, 26.492], [6.064, 8.233, 26.539], [7.783, 1.296, 22.88], [6.384, 6.481, 24.727], [7.501, 1.234, 25.007], [6.472, 2.963, 16.636], [3.663, 6.478, 24.531], [0.081, 10.055, 20.939], [2.51, 8.304, 22.83], [8.918, 9.981, 24.53], [7.502, 4.732, 25.013], [8.872, 8.234, 26.488], [3.618, 1.234, 26.482], [2.252, 8.23, 25.009], [6.059, 1.229, 26.532], [1.221, 1.334, 21.26], [5.058, 1.191, 22.633], [5.354, 6.998, 16.536], [9.031, 9.959, 22.367], [7.809, 3.015, 20.983], [8.866, 1.236, 26.484], [7.877, 6.286, 20.741], [9.188, 6.358, 22.42], [10.166, 6.481, 26.116], [2.525, 9.92, 20.91], [2.253, 4.733, 25.013], [4.917, 9.979, 26.111], [6.383, 2.984, 24.725], [1.138, 9.982, 24.729], [9.194, 2.973, 22.438], [10.247, 1.198, 22.678], [6.063, 4.728, 26.543], [2.551, 3.005, 20.977], [8.911, 2.987, 24.531], [4.915, 6.48, 26.119], [2.249, 1.233, 25.012], [3.662, 2.989, 24.533], [6.442, 4.718, 21.21], [7.504, 8.231, 25.013], [3.925, 3.038, 22.436], [1.134, 6.481, 24.722], [10.351, 8.147, 22.43], [5.022, 4.789, 22.69], [7.829, 8.098, 22.772], [1.298, 4.69, 21.243], [8.87, 4.739, 26.489], [3.666, 9.979, 24.527], [1.132, 2.982, 24.722], [2.488, 1.226, 22.861], [5.079, 8.461, 22.209], [4.71, 10.75, 20.265], [2.401, 5.927, 16.653], [9.434, 6.969, 19.15], [6.785, 1.518, 18.993], [10.165, 9.981, 26.118], [3.892, 6.563, 22.324], [0.814, 8.229, 26.539], [0.808, 1.233, 26.54], [4.914, 2.982, 26.118], [5.368, 6.441, 20.856], [0.813, 4.729, 26.539], [7.767, 4.784, 22.859], [3.622, 8.232, 26.481], [3.886, 10.018, 22.463], [10.164, 2.982, 26.116], [6.737, 8.057, 20.936], [10.298, 6.01, 20.662], [6.518, 1.417, 21.19], [6.388, 9.98, 24.719], [8.912, 6.484, 24.53], [7.185, 2.996, 18.147], [5.938, 8.347, 18.92], [3.264, 9.265, 18.237], [8.87, 3.076, 17.927], [2.42, 6.463, 21.007], [1.148, 9.241, 16.308], [2.474, 4.546, 17.612], [3.545, 10.791, 18.918], [0.061, 2.959, 20.882], [4.009, 4.399, 18.243], [9.976, 6.298, 15.641], [8.589, 8.466, 19.799], [2.003, 0.509, 16.272], [1.967, 1.145, 19.081], [1.324, 4.671, 18.903], [10.428, 10.178, 17.394], [2.543, 4.722, 22.89], [6.624, 4.401, 18.995], [6.583, 7.7, 17.427], [0.583, 1.63, 17.027], [10.366, 4.705, 22.766], [5.27, 3.05, 20.901], [3.765, 1.116, 12.472], [1.216, 8.485, 21.056], [7.462, 2.591, 13.084], [10.238, 7.356, 17.106], [7.238, 8.956, 16.528], [7.329, 10.06, 21.168], [0.919, 7.949, 19.457], [10.163, 4.668, 16.053], [8.443, 6.591, 14.99], [2.072, 3.094, 16.64], [6.264, 0.268, 13.045]]}, "run_times": ["melt and quench of 2 cells with the learned potential PET-MAD, 64 runs (177 atoms): 2,347 to 5,969 s each on 4 vCPUs (AMD EPYC, Intel Xeon).", "r²SCAN relaxation, 125 runs (177 atoms): 145 to 1,381 s each on 16 vCPUs (AMD EPYC, Intel Xeon).", "HSE06 single point, 3 runs (177 atoms): 746 to 1,164 s each on 16 vCPUs (AMD EPYC)."]}